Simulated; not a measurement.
{"formula": "Y2S3", "space_group": "C2/c", "property": "effective masses", "method": {"name": "r²SCAN+rVV10 without spin–orbit coupling or phonons, as the bare bands' conductivity masses, averaged over each edge's carriers at 300 K", "program": "The DFT code and BoltzTraP2 26.3.1", "known_error": "In our tests against HSE06 with spin–orbit coupling, r²SCAN's mean masses were 8% off for the electrons of 12 semiconductors and 13% off for the holes of nine, which were mostly too light."}, "notes": ["A carrier's mass is the harmonic mean over directions.", "The distance to the next band is the least at one k-point, among the states within 0.1 eV of the edge.", "Coordinates of k are in the reciprocal axes of the conventional cell.", "The remaining notes are on the crystal's structure and ground state.", "The gap in r²SCAN+rVV10 is typically 20 to 30% too narrow, by our tests."], "caution": "The crystal's structure or ground state is in some doubt; see the notes after the results.", "structure": {"cell": {"a": 6.93, "b": 11.56, "c": 6.764, "beta": 109.7}, "sites": [["Y", "4e", 0, 0.2386, 0.25], ["Y", "4e", 0, 0.5872, 0.25], ["S", "4c", 0.25, 0.25, 0], ["S", "8f", 0.2258, 0.4106, 0.4964]], "relaxed_in": "r²SCAN+rVV10", "starting_structure": "a calculated one from the Alexandria database"}, "values": {"electron_mass_mₑ": 0.54, "electron_masses_by_direction_mₑ": {"at 4° from [10−1]": 0.47, "along b": 0.57, "at 6° from [101]": 0.6}, "electron_density_of_states_mass_mₑ": 1.5, "effective_density_of_conduction_states_at_300_K_per_cm3": 4.7e+19, "conduction_bottom_at": "zone-boundary point k = (0.5, 0.5, −0.5)", "distance_to_the_next_conduction_band_eV": 0.32, "hole_mass_mₑ": 1.4, "hole_masses_by_direction_mₑ": {"at 7° from the normal to the ab plane": 0.82, "at 7° from a": 2.0, "along b": 2.9}, "hole_density_of_states_mass_mₑ": 2.1, "effective_density_of_valence_states_at_300_K_per_cm3": 7.6e+19, "valence_top_at": "Γ", "distance_to_the_next_valence_band_eV": 0.06}, "ground_state": {"method": "r²SCAN+rVV10", "program": "dft", "energy_above_hull_meV_per_atom": 45, "magnetic_order": "none"}, "notes_on_the_results": {"notes": ["The remaining notes are on the crystal's structure and ground state.", "The crystal lies 45 meV per atom above another structure of this formula, one from the Materials Project in space group Pnma.", "Another structure of this formula, a measured one (COD 4030479) in space group P2_1/m, lies 35 meV per atom below the crystal."]}, "run_times": {"this_property": ["r²SCAN+rVV10 single point with band energies, 5 runs (10 atoms, 32 k-points): from 5 s (bands at 68 k-points) to 32 s (bands at 320 k-points) on 16 vCPUs (Intel Xeon), summing to 75 s.", "BoltzTraP2, band interpolation and Boltzmann transport (10 atoms, 6 bands, 586 irreducible k-points): 8 s on 4 vCPUs (AMD EPYC).", "Together these used 21 vCPU-minutes."]}}